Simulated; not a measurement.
{"formula": "ZrRu6P4", "space_group": "P-6m2", "property": "surface energy and work function", "of": {"face": "(2 0 -2 1)", "terminations": ["P, with Ru at 0.12 Å beneath it as cut", "P, with 2 P at 0.31 Å beneath it as cut"]}, "method": {"name": "r²SCAN on a slab", "program": "dft", "known_error": "In our r²SCAN tests, work functions were 0.2 eV too low on average and up to 0.7 (37 faces of 16 crystals), and five elements' mean surface energies within 21% of measurement; compounds' are untested."}, "notes": ["The surface stress is rough: in our test on one face of a metal, it went from 0.8 to 1.9 N/m with the mesh and the thickness.", "The cut breaks 18.5 Ru–P (2.28 to 2.48 Å), 15.4 Ru–Ru (2.73 to 2.83 Å), 10.8 Zr–Ru (2.97 to 3.44 Å), 4.6 Zr–P (2.91 Å) and 1.5 Zr–Zr (3.71 Å) bonds per nm², for the two new faces together.", "The slab's two sides differ, so its energy and stress are their means, and any pair of numbers is in the order of the terminations.", "The slab is bare and stoichiometric. A learned potential (PET-OMat) chose its cut and starting positions, from which r²SCAN relaxed it, with its middle held. A reconstruction may have been missed, and no other thickness was tried."], "values": {"mean_surface_energy_J_per_m2": 2.03, "work_function_eV": [4.58, 4.63], "mean_tensile_surface_stress_averaged_over_directions_N_per_m": 2.7, "outer_atoms_move_out_from_slab_middle_A": [{"P": -0.11}, {"P": -0.11}]}, "structure": {"cell": {"a": 6.841, "c": 3.707}, "sites": [["Zr", "1a", 0, 0, 0], ["Ru", "3j", 0.5336, 0.4664, 0], ["Ru", "3k", 0.1957, 0.8043, 0.5], ["P", "1c", "1/3", "2/3", 0], ["P", "3k", 0.8109, 0.1891, 0.5]], "relaxed_in": "r²SCAN", "starting_structure": "a calculated one, made by putting other elements into a structure from the Materials Project or the Crystallography Open Database and relaxing it with the learned potential PET-OMat", "slab": {"atoms": 55, "thickness_A": 11.6, "surface_cell": {"a": 6.84, "b": 10.09, "gamma": 70.2}}}, "ground_state": {"method": "r²SCAN", "program": "dft", "energy_above_hull_meV_per_atom": 12, "magnetic_order": "none"}, "run_times": {"this_property": ["The learned potential PET-OMat, first guess at the structure, which DFT may not use (11 atoms): 8 s on 4 vCPUs (AMD EPYC).", "The learned potential PET-OMat, screening and relaxations of candidate slabs, 3 runs (at most 112 atoms): from 33 s (1 face) to 4.7 min (11 faces) on 16 vCPUs (AMD EPYC), summing to 6.4 min.", "r²SCAN relaxation in a fixed cell, 4 runs (cell with vacuum): from 38 s (33 atoms, 36 k-points, 6 steps) to 71 s (44 atoms, 30 k-points, 6 steps) on 16 vCPUs, summing to 3.7 min.", "r²SCAN single point, 6 runs: from 32 s (33 atoms, 64 k-points, cell with vacuum) to 3.0 min (55 atoms, 64 k-points, cell with vacuum) on 16 vCPUs (Intel Xeon), summing to 9.1 min.", "r²SCAN single point, 2 runs (11 atoms): 49 s (1,152 k-points) and 2.5 min (1,320 k-points) on 4 vCPUs (Intel Xeon).", "Together these used 5.4 vCPU-hours.", "These runs were for 4 cuts of its faces together."]}}